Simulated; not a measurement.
{"conductor": "Ru (hcp)", "grain_boundary": "asymmetric 24.2° tilt boundary about [0001], (8 -9 1 0)/(2 -1 -1 0)", "series": ["Asymmetric tilt boundaries about [0001] in Ru (hcp)"], "method_of_the_energies": "Plane-wave PAW DFT in our DFT code, at 0 K, without vibrations or spin–orbit coupling. The periodic cell has 356 atoms, and two boundaries about 25 Å apart, which an inversion makes alike. r²SCAN relaxed its atoms (to 0.015 eV/Å, on a coarser mesh, and without the program's test for saddles) and its third vector. The energies are single points on a mesh of 22 k-points in the whole zone, in a single layer along the normal, with a Gaussian smearing of 0.15 eV extrapolated to none, and with the search for lower electronic states on. Those in PBEsol and RPBE are on r²SCAN's structures, scaled evenly to each method's own bulk volume. The plane waves fade out smoothly around 450 eV in r²SCAN, 450 eV in PBEsol and 450 eV in RPBE. The boundary's energy is the excess over the perfect crystal, strained as each grain is, on the same k-points in the plane, so that much of their error cancels.", "method_of_the_resistance": "Landauer transmission at zero bias between two semi-infinite perfect crystals, from plane-wave PAW DFT in our DFT code, in r²SCAN, PBEsol and LAK (the meta-GGA of Lebeda, Aschebrock and Kümmel), all on one structure. The junction's potential comes from a slab of 403 atoms, with about 15 Å or more of each crystal, k-points that span 38 Å or more, a Gaussian smearing of 0.1 eV and no search for lower electronic states. Each crystal's potential comes from a bulk run of its own. The plane waves fade out smoothly around 450 eV in r²SCAN, 360 eV in PBEsol and 570 eV in LAK. The conductance per area, G, is averaged over the electrons' energies at 300 K, with the atoms at rest, and is summed over 46 inequivalent k-points in r²SCAN, on a fixed mesh of 22×4. With G₁ and G₂ the perfect crystals' ballistic conductances, the specific resistance is 1/G − (1/G₁ + 1/G₂)/2, a formula that takes the arriving electrons' directions to be randomised. 1 fΩ m² is 10⁻¹⁵ Ω m². The junction is one boundary of the periodic cell, cut midway to the next on each side, and not relaxed again. The program's second, refined self-consistent run was left out.", "structure_found_by": "Learned potentials only proposed the structures. 2 independent searches, and one more from their best, made 1,881 trials on the learned NEP89 and PET-MAD-XS, many with annealing, that varied the grains' slide and the boundary's number of atoms. The learned PET-MAD ranked the best. r²SCAN relaxed 5 candidates, and this is the lowest that ended soundly, as the relaxation's mesh ranked them. No larger repeat was tried, and the search kept the boundary to a layer about 10 Å thick.", "tests": "These tests began from our usual meshes, which have a single layer of k-points along the normal. We tested one randomly drawn high-angle boundary in each of nine conductors, in r²SCAN. Grains about 1.7 times as thick changed the energy by at most 3%. Outside MoSi2, they changed the resistance by 4% in Cu and by under 2% in the rest. In six, 18 Å of each crystal in place of 11, and a finer sum over k-points, each changed the resistance by under 1%. MoSi2's changed by 7% with a longer slab and by 2% with a finer sum. Searches twice as long, from other seeds, changed the energy by at most 1.9% for eight boundaries in elemental metals and eight in compounds, but two of their resistances by 5 and 9%. For one boundary each in CoAl, RhAl, IrAl, NiSi and NiSi2, 22 Å of each crystal in place of 15 changed the resistance by at most 0.4%, though a crystal's potential had strayed by up to 0.5 eV. On 15 ordered grain boundaries in 11 conductors, 25 Å of each crystal in the slab changed the resistance by at most 0.5%. As a second code, SIESTA with TBtrans repeated 21 of our smaller general boundaries and faults in PBEsol, on the same structures and by the same formula. Of those, 9 had guests, and all were drawn at random. Our DFT code's whole resistance differed from SIESTA's by a median 0.9%, and by at most 19%.", "lab_check": "This method missed its lab check. As a share of what measured polycrystals show for each boundary crossed, which is itself uncertain by up to twofold, the median resistance of three to five clean general boundaries was about 110% in Al, 30% in Cu and 30% in Ni. Against less certain measurements it was about 110% in Ag, 50% in Au and 90% in Mo. In Zn the search gave too few boundaries to compare. Earlier studies by this method missed too, as real boundaries in bulk metals resisted more than the calculated ones. These energies haven't been compared with measurements.", "geometry": {"chosen": "As one of a series of tilts about [0001], with unlike planes on the two sides.", "lower grain": {"plane": "(8 -9 1 0)", "along_x": "[0 0 0 -1]"}, "upper grain": {"plane": "(2 -1 -1 0)", "along_x": "[0 0 0 -1]"}, "disorientation_deg": 24, "that_smallest_equivalent_rotation's_axis_from_the_boundary's_normal_deg": 90, "largest_strain_of_either_grain_in_the_plane_percent": 0.68, "r²SCAN_lattice_constants_A": [2.704, 2.704, 4.262]}, "energy_J_m2": {"r²SCAN": 2.04, "PBEsol": 2.19, "RPBE": 1.86}, "resistance": {"r²SCAN": {"specific_resistance_fOhm_m2": 0.751, "conductance_per_fOhm_m2": 0.6935, "perfect_crystal's_ballistic_conductance_per_fOhm_m2": {"lower grain": 1.41, "upper grain": 1.49}, "percent_of_channels_reflected": {"lower grain": 50.8, "upper grain": 53.4}, "percent_that_must_reflect_for_want_of_a_channel_at_the_same_wavevector_of_this_cell": {"lower grain": 1.0, "upper grain": 6.0}, "change_in_the_resistance_on_every_other_k_point_percent": 0.4}, "PBEsol": {"specific_resistance_fOhm_m2": 0.753, "conductance_per_fOhm_m2": 0.6896, "perfect_crystal's_ballistic_conductance_per_fOhm_m2": {"lower grain": 1.4, "upper grain": 1.48}, "percent_of_channels_reflected": {"lower grain": 50.6, "upper grain": 53.3}, "percent_that_must_reflect_for_want_of_a_channel_at_the_same_wavevector_of_this_cell": {"lower grain": 1.0, "upper grain": 7.0}, "change_in_the_resistance_on_every_other_k_point_percent": -0.1}, "LAK": {"specific_resistance_fOhm_m2": 0.759, "conductance_per_fOhm_m2": 0.6912, "perfect_crystal's_ballistic_conductance_per_fOhm_m2": {"lower grain": 1.42, "upper grain": 1.49}, "percent_of_channels_reflected": {"lower grain": 51.2, "upper grain": 53.7}, "percent_that_must_reflect_for_want_of_a_channel_at_the_same_wavevector_of_this_cell": {"lower grain": 1.0, "upper grain": 7.0}, "change_in_the_resistance_on_every_other_k_point_percent": 0.7}}, "its_range_across_methods_as_percent_of_their_mean": 1.1, "resistivity_that_one_such_boundary_across_a_line_every_10_nm_would_add_uOhm_cm": {"r²SCAN": 7.51, "PBEsol": 7.53, "LAK": 7.59}, "resistance_over_that_of_a_wall_that_scatters_every_electron_at_random": {"r²SCAN": 1.1, "PBEsol": 1.1, "LAK": 1.1}, "copper_by_the_same_methods": {"of": "the mean of six asymmetric high-angle grain boundaries", "specific_resistance_fOhm_m2": {"r²SCAN": 0.185, "PBEsol": 0.184, "LAK": 0.19}, "this_one's_over_that": {"r²SCAN": 4.1, "PBEsol": 4.1, "LAK": 4.0}}, "another_form_of_this_boundary": {"about": "In r²SCAN, the next form, as the relaxation's mesh ranked them.", "energy_J_m2": 2.06, "specific_resistance_fOhm_m2": 0.772}, "the_boundary": {"about": "In r²SCAN, against the perfect crystal with as many atoms. An atom is disturbed if its dozen or so nearest neighbours lie, as a root mean square, over 0.26 Å from their places on either side.", "repeat's_area_A2": 99.2, "excess_volume_A3_per_A2": 0.34, "disturbed_atoms_per_nm2": 35.3, "thickness_of_their_layer_A": 8.0, "change_in_pairs_within_3.24_A_per_nm2": {"Ru–Ru": -14.1}, "shortest_distances_A": {"Ru–Ru": {"here": 2.21, "in_the_bulk": 2.64}}, "roomiest_hole's_distance_to_its_atoms_A": {"here": 2.18, "in_the_bulk": 1.89}}, "structure": {"repeat_in_the_plane_A": [[4.2623, 0.0, 0.0], [0.0, 23.261, 0.0]], "lower_crystal": {"fills_the_heights_below_A": 0.0, "vectors_A": [[-4.2623, 0.0, 0.0], [0.0, -23.261, 0.0], [0.0, -2.7085, 0.2735]], "atoms_A": [["Ru", 5.328, 19.676, -1.597], ["Ru", 3.197, 19.836, -0.044]]}, "atoms_between_A": [["Ru", 1.065, 3.421, 0.045], ["Ru", 3.197, 17.129, 0.235], ["Ru", 1.066, 0.716, 0.321], ["Ru", 3.197, 14.421, 0.507], ["Ru", 1.065, 21.274, 0.593], ["Ru", 3.197, 11.709, 0.776], ["Ru", 1.066, 18.564, 0.864], ["Ru", 3.197, 9.001, 1.048], ["Ru", 1.065, 15.853, 1.145], ["Ru", 3.197, 6.293, 1.32], ["Ru", 1.065, 13.141, 1.408], ["Ru", 3.197, 3.585, 1.598], ["Ru", 1.066, 10.434, 1.69], ["Ru", 3.197, 0.876, 1.877], ["Ru", 1.066, 7.727, 1.956], ["Ru", 3.198, 21.435, 2.147], ["Ru", 1.065, 5.021, 2.228], ["Ru", 3.197, 18.723, 2.415], ["Ru", 1.066, 2.307, 2.508], ["Ru", 3.197, 16.01, 2.695], ["Ru", 1.066, 22.865, 2.789], ["Ru", 3.197, 13.301, 2.957], ["Ru", 1.066, 20.159, 3.053], ["Ru", 3.198, 10.588, 3.244], ["Ru", 1.066, 17.448, 3.33], ["Ru", 3.197, 7.891, 3.506], ["Ru", 1.066, 14.73, 3.6], ["Ru", 3.197, 5.18, 3.781], ["Ru", 1.066, 12.025, 3.867], ["Ru", 3.197, 2.465, 4.061], ["Ru", 1.065, 9.313, 4.154], ["Ru", 3.197, 23.017, 4.344], ["Ru", 1.066, 6.622, 4.413], ["Ru", 3.197, 20.325, 4.607], ["Ru", 1.065, 3.899, 4.687], ["Ru", 3.198, 17.608, 4.883], ["Ru", 1.066, 1.188, 4.979], ["Ru", 3.198, 14.879, 5.155], ["Ru", 1.066, 21.75, 5.256], ["Ru", 3.198, 12.184, 5.415], ["Ru", 1.066, 19.056, 5.502], ["Ru", 3.197, 9.468, 5.711], ["Ru", 1.066, 16.312, 5.774], ["Ru", 3.197, 6.775, 5.979], ["Ru", 1.066, 13.601, 6.074], ["Ru", 3.197, 4.071, 6.239], ["Ru", 1.066, 10.914, 6.315], ["Ru", 3.198, 1.377, 6.554], ["Ru", 1.066, 8.189, 6.655], ["Ru", 1.066, 5.521, 6.81], ["Ru", 3.198, 21.918, 6.822], ["Ru", 3.198, 19.234, 7.051], ["Ru", 1.067, 2.807, 7.147], ["Ru", 3.198, 16.468, 7.316], ["Ru", 1.067, 0.087, 7.464], ["Ru", 3.198, 13.741, 7.637], ["Ru", 1.066, 20.661, 7.767], ["Ru", 3.197, 11.088, 7.846], ["Ru", 1.067, 17.922, 7.903], ["Ru", 3.198, 8.338, 8.231], ["Ru", 1.066, 15.183, 8.253], ["Ru", 3.197, 5.698, 8.422], ["Ru", 1.066, 12.469, 8.578], ["Ru", 3.198, 2.936, 8.68], ["Ru", 1.066, 9.82, 8.754], ["Ru", 3.198, 0.232, 9.032], ["Ru", 1.067, 7.05, 9.177], ["Ru", 1.065, 4.454, 9.209], ["Ru", 3.198, 20.817, 9.354], ["Ru", 3.198, 18.095, 9.41], ["Ru", 1.066, 1.624, 9.647], ["Ru", 3.198, 15.321, 9.802], ["Ru", 1.066, 22.272, 9.974], ["Ru", 1.066, 19.447, 10.138], ["Ru", 3.197, 12.631, 10.153], ["Ru", 3.198, 9.997, 10.198], ["Ru", 1.067, 16.816, 10.303], ["Ru", 1.067, 14.019, 10.758], ["Ru", 3.197, 7.131, 10.797], ["Ru", 3.198, 2.034, 11.133], ["Ru", 1.066, 8.723, 11.166], ["Ru", 1.066, 11.348, 11.254], ["Ru", 1.066, 3.69, 11.278], ["Ru", 3.197, 22.513, 11.599], ["Ru", 3.196, 19.559, 11.702], ["Ru", 3.198, 17.015, 11.734], ["Ru", 1.066, 6.288, 12.18], ["Ru", 1.065, 20.879, 12.259], ["Ru", 3.197, 14.159, 12.317], ["Ru", 1.066, 1.281, 12.34], ["Ru", 3.198, 4.748, 12.372], ["Ru", 3.198, 9.521, 12.546], ["Ru", 1.064, 15.717, 12.674], ["Ru", 1.068, 18.316, 12.864], ["Ru", 3.197, 11.729, 13.509], ["Ru", 1.067, 13.225, 13.561], ["Ru", 3.197, 7.068, 13.594], ["Ru", 3.197, 2.382, 13.72], ["Ru", 1.066, 8.613, 13.784], ["Ru", 1.066, 3.972, 13.784], ["Ru", 1.068, 22.711, 13.816], ["Ru", 3.198, 21.103, 13.826], ["Ru", 3.197, 16.481, 14.037], ["Ru", 3.197, 18.708, 14.965], ["Ru", 1.067, 6.296, 14.978], ["Ru", 1.065, 10.95, 15.026], ["Ru", 3.196, 14.024, 15.026], ["Ru", 3.197, 4.728, 15.033], ["Ru", 1.067, 20.18, 15.06], ["Ru", 3.197, 9.394, 15.135], ["Ru", 1.066, 1.704, 15.139], ["Ru", 3.197, 0.154, 15.152], ["Ru", 1.066, 15.586, 15.228], ["Ru", 3.197, 11.737, 16.384], ["Ru", 3.197, 7.071, 16.389], ["Ru", 1.066, 13.284, 16.393], ["Ru", 3.197, 21.013, 16.429], ["Ru", 1.067, 17.915, 16.44], ["Ru", 1.066, 22.565, 16.443], ["Ru", 1.066, 8.624, 16.45], ["Ru", 1.066, 4.0, 16.452], ["Ru", 3.197, 2.455, 16.475], ["Ru", 3.197, 16.353, 16.569], ["Ru", 1.066, 10.951, 17.734], ["Ru", 1.066, 6.307, 17.767], ["Ru", 3.197, 18.717, 17.773], ["Ru", 3.197, 0.09, 17.781], ["Ru", 1.067, 20.263, 17.79], ["Ru", 3.197, 9.393, 17.791], ["Ru", 1.067, 1.656, 17.797], ["Ru", 3.196, 14.035, 17.798], ["Ru", 3.198, 4.769, 17.798], ["Ru", 1.066, 15.577, 17.87], ["Ru", 3.197, 11.705, 19.116], ["Ru", 1.066, 17.934, 19.119], ["Ru", 3.197, 7.079, 19.126], ["Ru", 1.066, 13.256, 19.141], ["Ru", 1.066, 8.632, 19.145], ["Ru", 1.066, 3.985, 19.148], ["Ru", 3.198, 2.421, 19.15], ["Ru", 1.067, 22.593, 19.158], ["Ru", 3.198, 21.034, 19.165], ["Ru", 3.197, 16.372, 19.195], ["Ru", 1.067, 6.31, 20.489], ["Ru", 3.197, 18.7, 20.492], ["Ru", 1.066, 10.951, 20.492], ["Ru", 3.198, 9.4, 20.498], ["Ru", 3.198, 4.753, 20.5], ["Ru", 1.066, 20.253, 20.504], ["Ru", 3.197, 14.041, 20.506], ["Ru", 1.066, 1.651, 20.51], ["Ru", 3.197, 0.102, 20.514], ["Ru", 1.066, 15.599, 20.534], ["Ru", 3.198, 7.076, 21.849], ["Ru", 3.198, 11.72, 21.853], ["Ru", 1.066, 22.582, 21.856], ["Ru", 1.067, 8.627, 21.857], ["Ru", 1.066, 13.271, 21.857], ["Ru", 1.067, 3.978, 21.857], ["Ru", 3.198, 21.026, 21.857], ["Ru", 1.066, 17.93, 21.862], ["Ru", 3.197, 2.425, 21.863], ["Ru", 3.198, 16.375, 21.874], ["Ru", 1.066, 6.305, 23.202], ["Ru", 3.198, 4.752, 23.206], ["Ru", 1.066, 10.949, 23.21], ["Ru", 3.197, 0.095, 23.212], ["Ru", 3.197, 18.703, 23.216], ["Ru", 3.197, 14.043, 23.216], ["Ru", 1.066, 20.256, 23.217], ["Ru", 1.066, 1.651, 23.217], ["Ru", 3.197, 9.396, 23.219], ["Ru", 1.066, 15.599, 23.222], ["Ru", 1.067, 3.978, 24.56], ["Ru", 3.198, 7.074, 24.562], ["Ru", 3.197, 11.723, 24.565], ["Ru", 1.066, 22.582, 24.567], ["Ru", 1.066, 17.927, 24.568], ["Ru", 3.198, 21.029, 24.571], ["Ru", 3.198, 2.423, 24.571], ["Ru", 1.067, 8.627, 24.573], ["Ru", 1.066, 13.276, 24.576], ["Ru", 3.197, 16.371, 24.578]], "upper_crystal": {"fills_the_heights_above_A": 25.247, "vectors_A": [[-4.2623, 0.0, 0.0], [0.0, -4.6522, 0.0], [0.0, 2.326, 1.3551]], "atoms_A": [["Ru", 3.198, 16.376, 24.569], ["Ru", 1.066, 15.604, 25.924]]}}, "run_times": ["r²SCAN relaxation of the bulk, in our DFT code (2 atoms): 11 s on 16 vCPUs (AMD EPYC).", "r²SCAN relaxation of the two strained crystals, in our DFT code (2 atoms): 20 s on one H100.", "search for the boundary's low forms, on the learned potentials NEP89, PET-MAD-XS and PET-MAD, 3 runs: 3,709 to 3,753 s each on 32 vCPUs (AMD EPYC).", "r²SCAN relaxation of a form of the boundary, in our DFT code, 5 runs (352 to 366 atoms): 380 to 997 s each on 32 vCPUs (AMD EPYC, Intel Xeon).", "r²SCAN single points of the grains' perfect crystals, in our DFT code, 2 runs (2 atoms): 13 to 50 s each on 16 vCPUs (AMD EPYC, Intel Xeon 6975P-C).", "r²SCAN single point of the bicrystal, in our DFT code, 2 runs (352 to 356 atoms): 158 to 162 s each on one H100.", "PBEsol relaxation of the bulk, in our DFT code (2 atoms): 8 s on 16 vCPUs (AMD EPYC).", "PBEsol single point of the bicrystal, in our DFT code (356 atoms): 75 s on one H100.", "PBEsol single points of the grains' perfect crystals, in our DFT code (2 atoms): 45 s on 16 vCPUs (Intel Xeon 6975P-C).", "RPBE relaxation of the bulk, in our DFT code (2 atoms): 9 s on 16 vCPUs (AMD EPYC).", "RPBE single point of the bicrystal, in our DFT code (356 atoms): 80 s on one H100.", "RPBE single points of the grains' perfect crystals, in our DFT code (2 atoms): 12 s on one H100.", "r²SCAN transmission in our DFT code, 2 runs (401 to 403 atoms): 324 to 359 s each on one H100.", "PBEsol transmission in our DFT code (403 atoms): 273 s on one H100.", "LAK transmission in our DFT code (403 atoms): 442 s on one H100."]}